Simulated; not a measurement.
{"material": "amorphous Hf₈₈Y₁₂ oxide", "nominal_atomic_percent": {"Hf": 29.93, "O": 65.99, "Y": 4.08}, "how_its_cells_were_made": "The learned potential PET-MAD-S 1.6 cooled 6 melts of about 100 atoms (starting temperature 4300 to 4500 K) at 95 to 280 K/ps, with its pressure corrected to DFT's, to 45% of their starting temperature, and then to 300 K in a few ps. VASP, in r²SCAN+rVV10 without spin, then relaxed each glass's atoms and volume at 0 K. Springs kept the hot anions from pairing. So fast a quench leaves more disorder than a real glass has, and the composition may really crystallise or unmix.", "cell": "Number 5 of 6. One cell's values scatter about the glass's.", "atoms_in_the_cell": {"Hf": 30, "O": 66, "Y": 4}, "structure": {"method": "A learned potential's quench, last relaxed in r²SCAN+rVV10 by our DFT code.", "cubic_cell_side_angstrom": 10.823, "positions_angstrom": {"Hf": [[10.28, 6.14, 10.57], [7.91, 10.19, 9.11], [7.96, 1.74, 6.1], [5.58, 7.37, 8.35], [1.75, 8.01, 1.63], [4.49, 2.34, 7.0], [0.27, 0.64, 7.03], [6.03, 10.04, 5.8], [9.59, 9.3, 4.57], [0.6, 3.24, 5.03], [2.73, 0.18, 1.26], [9.32, 6.0, 3.08], [6.75, 5.44, 0.85], [3.92, 3.09, 2.22], [1.43, 8.01, 6.07], [9.13, 1.35, 3.04], [5.61, 2.18, 10.39], [3.77, 5.45, 4.65], [7.02, 4.19, 8.28], [0.07, 2.92, 0.95], [5.37, 8.5, 0.51], [5.82, 0.41, 2.79], [2.53, 10.77, 4.6], [8.96, 9.3, 1.25], [6.84, 4.38, 4.49], [6.69, 7.65, 3.88], [3.43, 5.68, 10.65], [10.09, 3.57, 8.15], [2.33, 2.01, 9.39], [1.32, 5.21, 2.75]], "O": [[8.62, 8.01, 3.06], [6.16, 7.22, 2.0], [7.04, 0.25, 7.21], [4.17, 0.45, 6.08], [4.71, 4.55, 0.94], [10.65, 8.17, 0.65], [5.1, 8.62, 6.85], [1.54, 1.45, 5.46], [0.52, 4.42, 6.84], [4.16, 1.11, 8.81], [6.8, 0.79, 9.93], [10.06, 10.25, 2.77], [0.33, 1.99, 8.68], [7.44, 8.36, 8.36], [2.06, 9.51, 0.16], [1.8, 8.35, 7.91], [5.82, 6.61, 10.3], [6.61, 5.94, 7.39], [3.55, 1.16, 3.09], [5.23, 3.31, 8.65], [8.56, 6.39, 0.72], [3.68, 1.87, 0.36], [3.59, 7.5, 0.8], [10.28, 7.27, 8.94], [2.11, 9.76, 2.8], [0.62, 9.95, 5.42], [9.18, 2.07, 1.21], [8.19, 2.81, 4.27], [8.27, 2.62, 8.0], [7.29, 9.09, 0.13], [9.02, 0.34, 5.01], [2.44, 6.31, 5.88], [4.86, 8.98, 9.46], [7.68, 8.78, 5.4], [1.48, 6.18, 0.5], [10.59, 4.13, 10.09], [10.37, 4.84, 1.69], [0.08, 2.35, 3.19], [10.25, 7.72, 5.73], [5.76, 2.12, 1.71], [2.98, 9.09, 5.48], [2.55, 4.04, 9.7], [9.71, 10.28, 7.83], [9.46, 10.29, 10.42], [2.89, 6.41, 3.04], [2.33, 3.97, 4.12], [8.84, 5.17, 8.44], [4.68, 10.24, 1.33], [10.01, 2.3, 6.3], [6.52, 3.27, 6.29], [10.64, 4.91, 4.19], [1.25, 1.35, 0.36], [7.55, 4.87, 2.63], [5.01, 3.94, 3.68], [5.61, 6.23, 4.7], [8.13, 5.98, 4.82], [5.57, 9.35, 3.87], [3.78, 6.32, 8.78], [6.37, 0.95, 4.69], [2.06, 3.7, 1.58], [2.63, 2.67, 7.47], [0.36, 7.1, 2.93], [6.97, 3.9, 10.35], [1.69, 0.09, 8.34], [4.12, 4.23, 6.24], [7.65, 10.77, 2.28]], "Y": [[2.56, 4.89, 7.61], [8.73, 7.03, 7.19], [3.55, 9.87, 7.94], [0.38, 9.26, 9.47]]}}, "density": {"method": "The volume that VASP's r²SCAN+rVV10 gave after the learned potential's quench.", "known_error": "It was 4% from the measured density (root mean square) in 45 oxide glasses and dense films.", "g_per_cm3": 8.86}, "thermal_conductivity": {"method": "Calculated by the harmonic theory of Allen and Feldman, in r²SCAN+rVV10 without spin, by our plane-wave PAW DFT code. That relaxed the cell's atoms again at its volume, to 0.003 eV/Å, and found its force constants by perturbation theory, at 500 eV and Γ. They were interpolated to 4×4×4 wavevectors, with the long-ranged forces of the Born charges. A mode's diffusivity sums its couplings to the others by the heat flux, and we gave that sum's delta function a Gaussian's standard deviation of 1.1 meV, which is four spacings of the lower half of the modes. The modes have Bose–Einstein statistics, and the structure is frozen at every temperature. Anharmonicity, the long free paths of sound waves, any electrons' heat and a film's interfaces are left out.", "known_error": "It usually reads low, and it failed its check on films. For about 55 bulk oxide glasses at room temperature, it gave a median 0.8 of the measured value, and 0.65 to 1.1 for eight in ten. About a quarter of those were measured as diffusivities, which we multiplied by our own heat capacities. For 19 oxide and nitride films the median was 0.8 too, but that range was 0.5 to 1.6, and it predicted the changes between one laboratory's films no better than assuming none. In–Zn and In–Ga–Zn oxides read 0.45 to 0.75, and no oxide of Hf or Zr could be checked. Other temperatures are nearly unchecked, and the cold values can be much lower still, as Si₃N₄'s was at 100 K.", "at_300_k_w_per_m_k": 0.797, "along_x_y_and_z_at_300_k_w_per_m_k": [0.821, 0.813, 0.758], "by_temperature_w_per_m_k": {"100 K": 0.391, "150 K": 0.539, "200 K": 0.654, "250 K": 0.738, "300 K": 0.797, "400 K": 0.872, "500 K": 0.913, "600 K": 0.938}}, "dielectric_response": {"method": "Perturbation theory in r²SCAN+rVV10 by our DFT code, on a shifted 2×2×2 mesh, with the ions' part from the harmonic modes at Γ. One soft mode can dominate that part in a cell.", "known_error": "These weren't themselves checked against measurements. In 356 oxide cells both constants were a median 2% above those of a method in VASP, whose static constant erred by about 25% against measured oxides. That one was 1.6 to 1.8 times too high for five of nine films with much La or Zr, and only 0.4 to 0.6 of the four highest measured constants, those of Nb₂O₅, SrTa₂O₆, LaLuO₃ and a bismuth borate.", "electronic_dielectric_constant": 4.26, "static_dielectric_constant": 18.1, "mean_born_charges_e": {"Hf": 4.94, "O": -2.48, "Y": 3.84}}, "notes_on_the_results": {"remarks": ["1 of the 6 melts showed Bragg peaks at first, and ended amorphous only when cooled again, faster."]}, "run_times": ["r²SCAN+rVV10 relaxation, perturbation theory with a field and Allen–Feldman sums in our DFT code (100 atoms): 850 s on 16 vCPUs (AMD EPYC)."]}